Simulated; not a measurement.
{"formula": "C7H4ONBr", "space_group": "P2_1", "property": "electric field gradients and quadrupole couplings", "method": {"name": "r²SCAN+rVV10", "program": "dft", "known_error": "In our tests on 74 crystals, 83 quadrupole couplings of various elements lay typically 10% from the measured ones, and within 25% four times in five, though small ones can be far off."}, "notes": ["The gradients are for atoms at rest. Vzz is the tensor's principal value of largest size. A coupling is the size of eQVzz/h, for the isotope's tabulated quadrupole moment Q (Stone, IAEA, INDC(NDS)-0833, 2021). A site's number counts its element's sites in the structure's order.", "Our tests had no ²H, and no ¹⁴N in a molecule. Where water or a CH₃, NH₃ or NH₄ group turns, a measured coupling is an average, and can be far smaller.", "The remaining notes are on the crystal's structure and ground state.", "In a crystal of molecules, the gap in r²SCAN+rVV10 was typically 35 to 45% narrower than by G₀W₀ in our tests."], "structure": {"cell": {"a": 3.771, "b": 9.518, "c": 8.854, "beta": 96.94}, "sites": [["C", "2a", 0.0355, 0, 0.2877], ["C", "2a", 0.079, 0.2588, 0.2714], ["C", "2a", 0.109, 0.7492, 0.87], ["C", "2a", 0.1582, 0.4927, 0.8594], ["C", "2a", 0.1575, 0.132, 0.3525], ["C", "2a", 0.1626, 0.904, 0.3967], ["C", "2a", 0.2199, 0.6169, 0.9348], ["H", "2a", 0.154, 0.7909, 0.4058], ["H", "2a", 0.1675, 0.3592, 0.3189], ["H", "2a", 0.1761, 0.844, 0.9347], ["H", "2a", 0.2488, 0.393, 0.9084], ["O", "2a", 0.3403, 0.9714, 0.5145], ["N", "2a", 0.3409, 0.1164, 0.4892], ["Br", "2a", 0.4499, 0.6175, 0.1379]], "relaxed_in": "r²SCAN+rVV10", "starting_structure": "a measured one from the Crystallography Open Database"}, "values": {"sites": {"C1": {"Vzz_1e21_V_per_m2": 1.64, "asymmetry": 0.23}, "C2": {"Vzz_1e21_V_per_m2": 2.61, "asymmetry": 0.41}, "C3": {"Vzz_1e21_V_per_m2": 2.77, "asymmetry": 0.45}, "C4": {"Vzz_1e21_V_per_m2": 2.22, "asymmetry": 0.35}, "C5": {"Vzz_1e21_V_per_m2": 2.39, "asymmetry": 0.65}, "C6": {"Vzz_1e21_V_per_m2": -3.54, "asymmetry": 0.27}, "C7": {"Vzz_1e21_V_per_m2": -3.15, "asymmetry": 0.74}, "H1": {"Vzz_1e21_V_per_m2": 2.8, "asymmetry": 0.1, "isotope": "2H", "quadrupole_coupling_size_MHz": 0.194, "highest_NQR_line_MHz": 0.15}, "H2": {"Vzz_1e21_V_per_m2": 2.86, "asymmetry": 0.06, "isotope": "2H", "quadrupole_coupling_size_MHz": 0.198, "highest_NQR_line_MHz": 0.151}, "H3": {"Vzz_1e21_V_per_m2": 2.86, "asymmetry": 0.06, "isotope": "2H", "quadrupole_coupling_size_MHz": 0.198, "highest_NQR_line_MHz": 0.151}, "H4": {"Vzz_1e21_V_per_m2": 2.87, "asymmetry": 0.06, "isotope": "2H", "quadrupole_coupling_size_MHz": 0.198, "highest_NQR_line_MHz": 0.152}, "O": {"Vzz_1e21_V_per_m2": 16.0, "asymmetry": 0.03, "isotope": "17O", "quadrupole_coupling_size_MHz": 9.91, "highest_NQR_line_MHz": 2.97}, "N": {"Vzz_1e21_V_per_m2": 12.4, "asymmetry": 0.48, "isotope": "14N", "quadrupole_coupling_size_MHz": 6.14, "highest_NQR_line_MHz": 5.34}, "Br": {"Vzz_1e21_V_per_m2": 74.7, "asymmetry": 0.05, "Vzz_axis": "towards a neighbouring C", "isotope": "79Br", "quadrupole_coupling_size_MHz": 557, "highest_NQR_line_MHz": 279}}}, "ground_state": {"method": "r²SCAN+rVV10", "program": "dft", "energy_above_hull_meV_per_atom": 459, "magnetic_order": "none"}, "notes_on_the_results": {"notes": ["Among the atoms of Br, Vzz lies along 2 different directions.", "By Löwdin's projections, Br's p orbital along the axis of Vzz holds 1.19 electrons, and the two across it 1.94 each on average. These counts move charge from anions to cations, so they compare only between sites with like neighbours, and to about 0.03 electron. In our tests such counts followed large changes of a gradient, but not always those of about 10%."]}, "run_times": {"this_property": ["r²SCAN+rVV10 single point with electric field gradients (28 atoms, 120 k-points): 11 s on 16 vCPUs (AMD EPYC).", "r²SCAN+rVV10 single point (28 atoms, 120 k-points): 17 s on 16 vCPUs (AMD EPYC).", "Together these used 7.5 vCPU-minutes."]}}